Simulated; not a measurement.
{"formula": "Y2O3", "space_group": "Ia-3", "property": "point defect", "of": {"defect": "Zr on Y's site", "site": ["Y", "8a", 0, 0, 0]}, "method": {"name": "r²SCAN supercell at one k-point, searched from several starting structures in PBEsol, corrected for its size, and set against HSE06's band edges, with the energies of the states that are stable or nearly so from a larger supercell of 160 atoms", "program": "VASP 6.6.1, with our DFT code for the band edges and the permittivity, and pydefect 0.10.1 for the correction", "known_error": "Twenty donors' levels were 0.15 eV from measured ones on average, but the seven deeper than 0.1 eV were 0.4 off and the worst 1.4; formation energies were 0.5 eV off for Schottky and Frenkel pairs, nearly all in halides, and a like calculation of neutral oxygen vacancies was 0.8 eV off; those tests had no larger supercell."}, "notes": ["Where Zr has a partly filled d or f shell, its levels are less sure, since r²SCAN misplaces such a shell.", "Only the nearest neighbours are listed, so longer bonds may be left out. An element's sites are numbered in the order in which the structure lists them. HSE06 often makes so wide a gap too narrow, by a few tenths of an eV or, in the widest, by over 2 eV, so levels may lie further from one edge or both than is given, and one just inside the true gap may be missed. The edges' error also passes into the formation energies of charged states, and of those with a shallow or localised carrier.", "The remaining notes are on the crystal's structure and ground state.", "The gap in r²SCAN is typically 20 to 30% too narrow, by our tests."], "caution": "Some of these results are doubtful; see the notes after them.", "values": {"host_band_gap_eV": 5.65, "stable_charges": [1, 0], "further_charges_may_be_stable": true, "transition_levels": [{"charges": "+1/0", "above_valence_band_eV": null, "below_conduction_band_eV": null}], "formation_energy_with_fermi_level_at_valence_band_top_eV": {"+1": -4.19, "0": null, "-1": 6.19}, "formation_energy_with_fermi_level_in_mid_gap_eV": -1.36, "growth_for_these_energies": {"favours_the_defect": "most", "chemical_potentials_from_elements_at_0_K_eV": {"Zr": -0.18, "Y": -1.23}, "in_equilibrium_with": ["solid ZrO (structure by analogy)", "solid Y₄Zr₃O₁₂ from the Materials Project"]}, "unpaired_electrons": {"+1": 0, "0": 1}}, "structure": {"cell": {"a": 10.61}, "sites": [["Y", "8a", 0, 0, 0], ["Y", "24d", 0.2826, 0, 0.25], ["O", "48e", 0.0983, 0.1408, 0.6299]], "relaxed_in": "r²SCAN", "starting_structure": "a measured one from the Crystallography Open Database"}, "ground_state": {"method": "r²SCAN", "program": "our DFT code", "energy_above_hull_meV_per_atom": 0, "magnetic_order": "none"}, "notes_on_the_results": {"notes": ["Charges from +1 to −1 were calculated, in a supercell of 80 atoms whose images lie 10.6 Å apart. There, at one mean-value k-point, away from Γ, VASP relaxed 32 defect structures with PBEsol, and then, with r²SCAN, the best at each charge that the defect held. A relaxation stops, often at its first step in the second functional, once it is predicted to gain under 4 meV more in the first or 8 meV in the second, and that gain is counted. One that runs out of steps may have up to 50 meV left. The size correction (after Kumagai and Oba) uses a static permittivity of 12.8. Each of two sites of Y had its own search through the charges. The numbers here are for the site Y1, on which the defect costs least in r²SCAN, to within 0.05 eV, at a charge of 0.", "Aligned by the mean electrostatic potential, HSE06's valence-band top lies 0.74 eV below r²SCAN's, and its conduction-band bottom 0.24 eV above r²SCAN's, whose gap is 4.67 eV with the supercell's settings. Unless it is said below, a deep level stays put while those edges move, so its depth changes by that edge's shift.", "With r²SCAN, VASP also relaxed the states that are stable or nearly so in a larger supercell, of 160 atoms whose images lie 15.0 Å apart, and corrected them likewise. That changed their energies by +0.01 eV at +1, −0.01 eV at 0 with the electron trapped and +0.02 eV at −1. The results include those changes, while the structures, the relaxation that follows a capture and any other state's energy are the first cell's. Counting from the valence-band top, the first cell alone gave (+1/0) at 4.59 eV. Not all of that is settled.", "It isn't known whether the defect can turn negative.", "At a charge of +1, it has 6 O at 2.14 Å, where Y had 6 O at 2.28 Å. At a charge of 0 the defect has the localised electron. 72% of its orbital is on one Zr. The Zr's 6 bonds to O, of 2.14 Å, lengthen by 0.09 Å.", "The following capture's numbers are only for information, and aren't settled, since the energy of one of its two charges isn't. At a charge of 0 the defect can capture a hole from the valence-band top, which frees 4.57 eV. The atoms then move, by 1.7 amu^½ Å in mass-weighted distance, and give 1.07 eV to phonons, so the emission peaks at 3.50 eV. Of that relaxation, 0.35 eV is the correction for the cell's size, mostly for the ions' polarisation beyond it. The motion and its forces are only those within the cell. By the forces that set off that motion, the phonons' mean energy is 63 meV, and so the Huang–Rhys factor is 17. That makes the band 0.61 eV wide at half its height in the cold, and 0.67 eV at 300 K. The two states' parabolas cross 2.9 eV up, which is the classical barrier to capture without light. Any error in HSE06's gap passes into these energies.", "The levels on the other site are only for information, and are from r²SCAN's energies in the first supercell, counted from HSE06's valence-band top. On Y2 it costs 0.06 eV less in mid-gap, and has (+1/0) at 4.85 eV; (0/−1) unsettled at 5.51 eV; (−1/−2) at 5.53 eV.", "At a charge of 0 the electron settles deeply on Zr, whose empty d levels r²SCAN may put far too low, so that charge's energy and levels aren't settled.", "These numbers aren't settled, and are only for information. With the Fermi level at the valence-band top, the formation energy came out at 0.38 eV at a charge of 0. A localised carrier's energy is from an orbital of the distorted cell without it, and moves with its band edge from r²SCAN to HSE06. Counted from the valence-band top, the runs put the level (+1/0) at 4.57 eV.", "O₂ is taken as no richer than at 1000 K and 1 bar, and all else is at 0 K. With the Fermi level less than 4.19 eV above the valence-band top its energy is below zero, so it would form until it had pushed the Fermi level back.", "The remaining notes are on the crystal's structure and ground state.", "Only estimates put some other structures of this formula higher, so one may still be lower. They rest partly on a stored DFT result in ABINIT's r²SCAN, shifted by a fit to the scale of our DFT code's r²SCAN, and partly on structures that a learned potential relaxed, and DFT didn't."]}, "run_times": {"this_property": ["Our DFT code, r²SCAN single point (40 atoms, 3×3×3 k-mesh): 11 s on 4 vCPUs (Intel Xeon 6975P-C).", "Our DFT code, HSE06 single point with band energies (40 atoms, 2×2×2 k-mesh, bands at 2 k-points): 1.7 min on 16 vCPUs (AMD EPYC).", "Our DFT code, r²SCAN single point with band energies (40 atoms, 32 k-points, bands at 4 k-points): 79 s on 4 vCPUs (AMD EPYC 7R43).", "Our DFT code, r²SCAN DFPT Γ-point phonons, permittivity and Born charges with their ground state (40 atoms, 3×3×3 k-mesh, further k-points of its own for the field's response): 6 s on one H100 GPU.", "pydefect, finite-size charge corrections, 51 runs: 2 to 5 s each on 4 vCPUs, summing to 2.0 min.", "Its runs, timed or not, include those on the perfect crystal, and any on an element, but not those behind its hull of competing phases."]}}